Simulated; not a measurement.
{"formula": "Ba2InO3F", "space_group": "P4/nmm", "property": "shifts of the vibrations at Γ with pressure", "method": {"name": "harmonic modes at Γ, from force constants by perturbation theory in r²SCAN, in cells with 2% less and more volume, with the shape and atoms relaxed", "program": "The DFT code, with our own scripts for the modes and their slopes", "known_error": "In our tests on 14 insulators without moments, half of 62 measured slopes, all under 10 cm⁻¹ per GPa, were met within 0.4, and nine in ten within 1.1."}, "notes": ["A Grüneisen parameter is −d ln ν/d ln V, and a slope is that times the frequency over the bulk modulus, both at zero pressure and 0 K.", "Under 50 cm⁻¹ neither a Grüneisen parameter nor a slope counts as a value, since a small error in the forces can change them much.", "In our tests, two codes' Grüneisen parameters differed by up to 0.15 for lines above 170 cm⁻¹, and mostly by up to 0.4 for those from 90 to 150, and none under 90 was compared. For a line near 90 cm⁻¹ that pressure softens fast, they were −5.9 and −4.4.", "Polar modes are taken at their transverse frequencies.", "The remaining notes are on the crystal's structure and ground state.", "The gap in r²SCAN is typically 20 to 30% too narrow, by our tests."], "values": {"highest_mode_slope_cm-1_per_GPa": 11.8, "highest_mode_gruneisen_parameter": 1.82, "least_gruneisen_parameter_of_modes_from_50_cm-1": 0.42, "modes": [{"frequency_cm-1": 42, "symmetry": "Eg", "allowed_in": "Raman", "gruneisen_parameter": null, "slope_cm-1_per_GPa": null, "kinetic_energy_and_motion": "Ba 62%, In 27%"}, {"frequency_cm-1": 68, "symmetry": "Eu", "allowed_in": "infrared", "gruneisen_parameter": 2.7, "slope_cm-1_per_GPa": 2.0, "kinetic_energy_and_motion": "Ba 97%"}, {"frequency_cm-1": 75, "symmetry": "Eg", "allowed_in": "Raman", "gruneisen_parameter": 3.6, "slope_cm-1_per_GPa": 3.0, "kinetic_energy_and_motion": "Ba 96%"}, {"frequency_cm-1": 100, "symmetry": "Eu", "allowed_in": "infrared", "gruneisen_parameter": 4.5, "slope_cm-1_per_GPa": 5.0, "kinetic_energy_and_motion": "F 60%, Ba 24%"}, {"frequency_cm-1": 100, "symmetry": "A1g", "allowed_in": "Raman", "gruneisen_parameter": 2.4, "slope_cm-1_per_GPa": 2.7, "kinetic_energy_and_motion": "In 47%, Ba 40%"}, {"frequency_cm-1": 100, "symmetry": "A2u", "allowed_in": "infrared", "gruneisen_parameter": 2.9, "slope_cm-1_per_GPa": 3.1, "kinetic_energy_and_motion": "Ba 74%, F 20%"}, {"frequency_cm-1": 107, "symmetry": "Eg", "allowed_in": "Raman", "gruneisen_parameter": 3.5, "slope_cm-1_per_GPa": 4.2, "kinetic_energy_and_motion": "F 40%, Ba 25%, In 21%"}, {"frequency_cm-1": 124, "symmetry": "Eu", "allowed_in": "infrared", "gruneisen_parameter": 2.2, "slope_cm-1_per_GPa": 3.0, "kinetic_energy_and_motion": "O 36%, F 34%, In 19%"}, {"frequency_cm-1": 135, "symmetry": "A1g", "allowed_in": "Raman", "gruneisen_parameter": 1.4, "slope_cm-1_per_GPa": 2.1, "kinetic_energy_and_motion": "Ba 70%, In 28%"}, {"frequency_cm-1": 142, "symmetry": "Eg", "allowed_in": "Raman", "gruneisen_parameter": 1.4, "slope_cm-1_per_GPa": 2.3, "kinetic_energy_and_motion": "F 58%, In 19%"}, {"frequency_cm-1": 149, "symmetry": "A2u", "allowed_in": "infrared", "gruneisen_parameter": 2.0, "slope_cm-1_per_GPa": 3.3, "kinetic_energy_and_motion": "In 54%, Ba 37%"}, {"frequency_cm-1": 158, "symmetry": "A1g", "allowed_in": "Raman", "gruneisen_parameter": 2.1, "slope_cm-1_per_GPa": 3.8, "kinetic_energy_and_motion": "Ba 82%"}, {"frequency_cm-1": 162, "symmetry": "Eu", "allowed_in": "infrared", "gruneisen_parameter": 0.6, "slope_cm-1_per_GPa": 1.1, "kinetic_energy_and_motion": "O 60%, In 33%"}, {"frequency_cm-1": 182, "symmetry": "Eg", "allowed_in": "Raman", "gruneisen_parameter": 0.42, "slope_cm-1_per_GPa": 0.8, "kinetic_energy_and_motion": "O 76%, In 18%"}, {"frequency_cm-1": 211, "symmetry": "B1g", "allowed_in": "Raman", "gruneisen_parameter": 1.09, "slope_cm-1_per_GPa": 2.5, "kinetic_energy_and_motion": "O 100%"}, {"frequency_cm-1": 212, "symmetry": "B2u", "allowed_in": "neither Raman nor infrared", "gruneisen_parameter": 1.1, "slope_cm-1_per_GPa": 2.6, "kinetic_energy_and_motion": "O 100%"}, {"frequency_cm-1": 223, "symmetry": "A2u", "allowed_in": "infrared", "gruneisen_parameter": 3.07, "slope_cm-1_per_GPa": 7.6, "kinetic_energy_and_motion": "F 54%, Ba 26%"}, {"frequency_cm-1": 225, "symmetry": "A1g", "allowed_in": "Raman", "gruneisen_parameter": 2.9, "slope_cm-1_per_GPa": 7.2, "kinetic_energy_and_motion": "F 96%"}, {"frequency_cm-1": 260, "symmetry": "Eu", "allowed_in": "infrared", "gruneisen_parameter": 1.26, "slope_cm-1_per_GPa": 3.6, "kinetic_energy_and_motion": "O 90%"}, {"frequency_cm-1": 260, "symmetry": "Eg", "allowed_in": "Raman", "gruneisen_parameter": 1.27, "slope_cm-1_per_GPa": 3.6, "kinetic_energy_and_motion": "O 90%"}, {"frequency_cm-1": 355, "symmetry": "A2u", "allowed_in": "infrared", "gruneisen_parameter": 0.85, "slope_cm-1_per_GPa": 3.4, "kinetic_energy_and_motion": "O 73%, F 20%"}, {"frequency_cm-1": 407, "symmetry": "A1g", "allowed_in": "Raman", "gruneisen_parameter": 0.83, "slope_cm-1_per_GPa": 3.8, "kinetic_energy_and_motion": "O 91%"}, {"frequency_cm-1": 533, "symmetry": "A1g", "allowed_in": "Raman", "gruneisen_parameter": 0.89, "slope_cm-1_per_GPa": 5.2, "kinetic_energy_and_motion": "O 93%; stretches In–O"}, {"frequency_cm-1": 561, "symmetry": "A2u", "allowed_in": "infrared", "gruneisen_parameter": 1.04, "slope_cm-1_per_GPa": 6.5, "kinetic_energy_and_motion": "O 93%; stretches In–O"}, {"frequency_cm-1": 583, "symmetry": "Eu", "allowed_in": "infrared", "gruneisen_parameter": 1.82, "slope_cm-1_per_GPa": 11.8, "kinetic_energy_and_motion": "O 94%; stretches In–O"}, {"frequency_cm-1": 583, "symmetry": "Eg", "allowed_in": "Raman", "gruneisen_parameter": 1.82, "slope_cm-1_per_GPa": 11.8, "kinetic_energy_and_motion": "O 94%; stretches In–O"}], "bulk_modulus_GPa": 90, "percent_change_of_axes_for_1_percent_of_volume": {"a": 0.29, "c": 0.42}}, "structure": {"origin_choice": 2, "cell": {"a": 4.178, "c": 13.923}, "sites": [["Ba", "2c", 0.25, 0.25, 0.1021], ["Ba", "2c", 0.25, 0.25, 0.3801], ["In", "2c", 0.25, 0.25, 0.7663], ["O", "2c", 0.25, 0.25, 0.9179], ["O", "4f", 0.75, 0.25, 0.2591], ["F", "2c", 0.25, 0.25, 0.5743]], "relaxed_in": "r²SCAN", "starting_structure": "a calculated one from the Materials Project"}, "ground_state": {"method": "r²SCAN", "program": "dft", "energy_above_hull_meV_per_atom": 0, "magnetic_order": "none"}, "notes_on_the_results": {"notes": ["A separate calculation of its harmonic spectrum, by frozen waves, found no imaginary mode at its own wavevectors."]}, "run_times": {"this_property": ["r²SCAN relaxation in a fixed cell, 5 runs (14 atoms, 243 k-points): from 7 s (1 step) to 16 s (6 steps) on 16 vCPUs, summing to 62 s.", "r²SCAN DFPT Γ-point phonons with their ground state, 3 runs (14 atoms, 36 k-points): 30 to 36 s each on 16 vCPUs (Intel Xeon), summing to 96 s.", "Together these used 42 vCPU-minutes."]}}